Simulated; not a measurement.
{"formula": "NH6AsO4", "space_group": "I-42d", "property": "the elastic constants, and the bulk, shear and Young's moduli", "method": {"name": "small strains, starting from the crystal as relaxed in optB86b-vdW", "program": "VASP 6.6.1", "run_in": "optB86b-vdW", "as_run": ["VASP strained the relaxed crystal, in optB86b-vdW."], "in_general": "The cell is strained slightly along each independent direction, its atoms are relaxed, and the elastic constants are read from the stresses, in the ground state's own method and magnetic order. The moduli are Hill's means for a dense polycrystal at 0 K. They say how a perfect crystal gives at first, and nothing of when it yields or breaks. Our DFT code, VASP or ABINIT gives the forces and stresses, and our own scripts fit the constants to them. Outside our DFT code they also relax the atoms, and they correct VASP's stress for its cutoff.", "caveats": ["In the real crystal, the H of each of the shortest hydrogen bonds lies in one of two places at random. Here it lies midway between them."]}, "notes": ["VASP strained the relaxed crystal, in optB86b-vdW."], "caution": "Some of these results are doubtful; see the notes after them.", "structure": {"cell": {"a": 7.617, "c": 7.746}, "sites": [["N", "4a", 0, 0, 0], ["H", "8d", 0.3436, 0.25, 0.125], ["H", "16e", 0.0189, 0.6115, 0.3257], ["As", "4b", 0, 0, 0.5], ["O", "16e", 0.0908, 0.662, 0.8734]], "relaxed_in": "optB86b-vdW", "starting_structure": "a calculated one from the Materials Project"}, "values": {"bulk_modulus_in_GPa": null, "shear_modulus_in_GPa": null, "Young's_modulus_in_GPa": null}, "notes_on_the_results": {"notes": ["Stiffness: a strain of about 1% moves atoms by up to 0.22 Å, and that cell ends about 5 meV per atom below the relaxed crystal. So the crystal is unstable, or only a small barrier keeps it from a lower structure, and there are no reliable elastic constants. Atoms of the site H1 move furthest, one of them roughly along b, under the strain ε₃ = +1%, ε₆ = −1.5% (x along a and y in the plane of a and b).", "A linear fit to the stresses all the same gives, in GPa, C₁₁ = 83.9, C₁₂ = 24.4, C₁₃ = 22.4, C₃₃ = 28.5, C₄₄ = 9.3, C₆₆ = −5.0 (atoms relaxed under strains of about 1%, x along a and y in the plane of a and b). By those the crystal would be mechanically unstable. These numbers may be far off, and don't count as results.", "That fit includes the lower structure's stress, so its numbers aren't this crystal's."]}, "run_times": {"this_calculation": ["The learned potential PET-OMat, finite-difference Hessian to precondition DFT's relaxation, 4 runs (24 atoms): 13 to 17 s each on 4 vCPUs (Intel Xeon), summing to 63 s.", "VASP, optB86b-vdW relaxation in a fixed cell for the elastic constants, 4 runs (24 atoms, 5×5×5 k-mesh): from 4.7 min (12 steps) to 14 min (15 steps) on 32 vCPUs (AMD EPYC), summing to 36 min.", "Together these used 19 vCPU-hours."]}}